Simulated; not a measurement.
{"fragment": "SiHF3", "formula": "SiHF3", "face": "HfSi(210)", "about": "Part of a network of reactions for the thermal atomic layer deposition of HfSi on itself. The slab was cut from the crystal at rev-vdW-DF2's lattice (a = 6.878, b = 3.778, c = 5.234 Å), and is 6.0 Å thick, with its lowest 42% of atoms held and Si outermost. In rev-vdW-DF2 it had the lowest surface energy of 39 endings of 9 low-index faces that aren't polar, each in its smallest cell, at chemical potentials midway between those of the film's equilibria with its two neighbouring solids. In rev-vdW-DF2's tests of this slab with Cl, CO and an adatom, a finer k-mesh than the energies' moved an energy of adsorption by up to 0.004 eV (0.2%), a wider cell (where the site was the same) by 0.009 eV (0.5%), and more held layers by 0.07 eV (4.1%), where the percentages are of those energies' mean size.", "method": "Plane-wave PAW DFT. rev-vdW-DF2 made the structures and vibrations, from starts that learned potentials proposed, and r²SCAN+rVV10, optB88-vdW and RPBE are single points on those structures. optB88-vdW is close kin to rev-vdW-DF2, so their agreement shows little, and RPBE has no dispersion, so it binds large fragments too weakly. A star marks what is adsorbed. Each fragment is alone in its cell on a clean face, where a film that grows is crowded and rough. Energies are electronic, with no zero-point energy unless they say so. The slab is Hf24Si24, with its lowest 20 atoms held, in a cell of 1.07 nm² by 22.5 Å, with a dipole correction. Its k-mesh is 2×2 shifted for structures and 3×3 for energies, which are extrapolated from a Gaussian smearing of 0.2 eV. Each energy had a search for lower electronic states. rev-vdW-DF2's also tested for a magnet, and the other methods have spin only where it found one. Free molecules and solids were relaxed in rev-vdW-DF2 too, in cells and meshes of their own, and each method has one cutoff for them and the slab. Atoms count as bonded within 1.22 times the sum of their covalent radii plus 0.1 Å, and hollows of different stacking aren't told apart. Wavenumbers are with the slab held still, so by the reduced mass the stretch of a bond to one of its atoms is too low, by up to about half where that atom is much the lighter.", "search": "The learned potential PET-MAD relaxed 112 starts, which were made by bringing the free molecule down onto the face, and as that could put its centre on the slab, 48 more that were docked. It then tried 64 changes to the lowest. Another learned potential relaxed 144 more starts. DFT relaxed 5 of the proposed structures.", "known_errors": ["Against 9 binding energies of H, O and small molecules on Ru, Rh and Ir, derived from measurements, the mean absolute error was 0.33 eV (29% of the mean size) in rev-vdW-DF2, 0.49 (43%) in r²SCAN+rVV10, 0.33 (29%) in optB88-vdW and 0.29 (25%) in RPBE. In rev-vdW-DF2, all of them were too strong. RPBE's error is mostly that of NH₃ and two alkanes, which it binds too weakly or not at all. In rev-vdW-DF2, 7 differences between them of over 0.2 eV (0.61 on average) were 25% off, and 100% had the right sign. So rev-vdW-DF2 missed our pass mark (0.2 eV and 25%, with differences under 50% off and 85% right in sign). Trends between faces are barely tested. No measured case had a halogen, a precursor or a large ligand, or was on Mo or a compound.", "A random 75 early fragments were searched again, about three times as hard and from another seed. In rev-vdW-DF2 that found a state over 0.1 eV lower (3% of a mean formation energy) in 6 of them, by at most 0.8 eV. The larger ones among them had had about 50 to 65 starts on PET-MAD, where later ones have 112."], "adsorption_energy_eV": {"reaction": "SiHF3(g) → SiHF3*", "rev-vdW-DF2": -1.04, "r²SCAN+rVV10": -1.2, "optB88-vdW": -1.03, "RPBE": -0.32, "range": "0.88 eV, 98% of their mean size (0.17 eV without RPBE)", "signs": "agree"}, "formation_energy_eV": {"reaction": "3 HF(g) + SiH4(g) → SiHF3* + 3 H2(g)", "rev-vdW-DF2": -4.95, "r²SCAN+rVV10": -5.36, "optB88-vdW": -5.1, "RPBE": -3.84, "range": "1.52 eV, 32% of their mean size (0.41 eV without RPBE)", "signs": "agree"}, "desorption": {"about": "Whole, by detailed balance with an ideal gas, assuming that every collision sticks with no barrier, on 15 sites a nm². It may react sooner. The adsorbate's atoms vibrate harmonically on a rigid slab, with imaginary modes and those under 50 cm⁻¹ raised to that, which understates the entropy of what is loosely bound.", "°C": [200, 300, 400], "rev-vdW-DF2_zero_point_change_on_adsorbing_eV": -0.01, "free_energy_of_adsorption_at_10_Pa_eV": {"rev-vdW-DF2": [0.2, 0.46, 0.71], "r²SCAN+rVV10": [0.04, 0.3, 0.55], "optB88-vdW": [0.22, 0.47, 0.73]}, "log10_rate_constant_per_s": {"rev-vdW-DF2": [6.1, 7.9, 9.2], "r²SCAN+rVV10": [4.4, 6.5, 8.0], "optB88-vdW": [6.3, 8.1, 9.3], "range": [1.9, 1.6, 1.3]}, "unbound_at_this_structure_or_too_weakly_bound_for_a_rate_in": ["RPBE"]}, "in_rev-vdW-DF2": {"bonded": "Si to 2 Hf; H to 1 Hf; F to 1 Hf", "bonds_to_the_slab_Å": {"Si2–Hf(s)": [2.72, 2.94], "H3–Hf(s)": [1.96], "F5–Hf(s)": [2.19]}, "own_bonds_Å": {"F1–Si2": 1.61, "Si2–H3": 1.64, "Si2–F4": 1.61, "Si2–F5": 1.76}, "bader_charge_e": -0.82, "bader_charges_e": {"F1": -0.86, "Si2": 2.33, "H3": -0.6, "F4": -0.85, "F5": -0.84}, "work_function_eV": {"clean": 4.4, "with_it": 5.06}, "d_band_centre_of_the_bonded_atoms_when_clean_eV": 1.42, "largest_move_of_a_slab_atom_Å": 0.13, "wavenumbers_cm-1": "55 87 105 152 163 267 281 310 437 515 591 789 855 1292 1484", "poses_and_their_eV_above_it_on_the_structures_mesh": [["Si to 2 Hf; H to 1 Hf; F to 1 Hf", 0.0], ["Si to 2 Hf and 1 Si; H to 1 Hf; F to 1 Hf", 0.03], ["F to 1 Hf; Si to 2 Hf and 1 Si; H to 1 Hf", 0.03]], "structure_Å": "F1 0.00 0.00 2.48; Si2 1.31 -0.53 1.69; H3 1.74 0.95 1.12; F4 2.47 -0.57 2.81; F5 0.88 -2.23 1.83; Hf(s) 1.65 0.53 -0.79; Hf(s) 1.01 -2.66 -0.31"}, "doubts": ["Some of these results are doubtful; see the notes after them."], "notes_on_the_results": {"doubts": ["In DFT 1 of its 5 starts didn't stay whole, and the lowest of those became SiHF2* + F*, so this minimum may be a high and short-lived one, whose energy is no guide to how strongly the face binds it."]}, "run_times": ["a search for a fragment's poses with the learned potential PET-MAD (53 atoms): 403 s on 16 vCPUs (AMD EPYC).", "relaxations with a learned potential, and not DFT (53 atoms): 15 s on one shared H100.", "rev-vdW-DF2 relaxation of a slab, 6 runs (48 to 53 atoms): 62 to 225 s each on 16 vCPUs (AMD EPYC, Intel Xeon).", "rev-vdW-DF2 single point on a slab, with a search for lower electronic states, 4 runs (48 to 53 atoms): 25 to 248 s each on 16 vCPUs (AMD EPYC, Intel Xeon).", "r²SCAN+rVV10 single point on a slab, with a search for lower electronic states, 2 runs (48 to 53 atoms): 90 to 127 s each on 16 vCPUs (AMD EPYC).", "optB88-vdW single point on a slab, with a search for lower electronic states, 2 runs (48 to 53 atoms): 37 to 50 s each on 16 vCPUs (AMD EPYC).", "RPBE single point on a slab, with a search for lower electronic states, 2 runs (48 to 53 atoms): 24 to 26 s each on 16 vCPUs (AMD EPYC).", "rev-vdW-DF2 force constants of an adsorbate by finite differences in the DFT code (53 atoms): 312 s on 16 vCPUs (AMD EPYC)."]}